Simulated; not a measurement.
{"defect": "a vacancy of O", "place": "2.3 Å from the electrode's outer plane at interface 1", "stack": "amorphous Al₂O₃ between Pt(111) electrodes", "series": ["A vacancy of O, in a stack of amorphous Al₂O₃ between Pt(111) electrodes, by its depth", "A vacancy of O at the interface, for amorphous Al₂O₃ between electrodes, by the electrode"], "model": "The clean cell has 220 atoms and an area of 101 Å², with sides of 10.0 and 10.0 Å. It repeats the electrode and the oxide with no vacuum, so it's a shorted capacitor with two interfaces, whose outer planes of metal are 18.4 Å apart. The electrode is 5 atomic planes of fcc Pt(111). It has r²SCAN's lattice. The oxide has its exact formula, with no further oxygen for the electrode. So thin a glass lies partly in layers along the electrodes. In r²SCAN this glass's bands lie about 0.5 eV lower in its middle than near its faces, which a charged defect feels, and which the given edges average out. The learned potential PET-MAD melted the oxide and cooled it over 19 ps to its bulk's density, with springs that kept the electrode whole and the layers from mixing. r²SCAN took the lowest of 3 such stacks, tried 14 local disturbances on it (none of the last round lowered it by over 0.06 eV), and relaxed its atoms and period. It is one model, and a real interface has many structures. A barrier comes from a straight line through the oxide's inner potentials, extended towards the metal, though in a glass they can bend. ", "method": "Plane-wave PAW DFT, with waves that fade out about a cutoff of 510 eV and end at 561, a shifted 2×2×1 k-mesh and 0.2 eV of Gaussian smearing, extrapolated to none. The meta-GGA r²SCAN relaxed all the atoms. The screened hybrid HSE06, the meta-GGA LAK and the GGA PBEsol are single points on its structures. Each functional's last run had a search for lower electronic states, and a free spin unless a note says otherwise. A hybrid gives the oxide the widest gap of these, and is the least suited to the metal. The learned potential PET-MAD relaxed 11 starts at this site. r²SCAN relaxed 3 of the resulting forms. Before r²SCAN's lowest form was chosen, another learned potential relaxed 64 distortions of the best so far, and r²SCAN relaxed 3 of the new forms that it gave. The lattice is the clean stack's. Every formation energy includes r²SCAN's step to a 4×4×1 mesh, which is +0.09 eV. The oxide's band edges are its bulk's in the same functional, lined up by the potential at its inner atoms. A glass's lie in the tails of its bands. The cell is neutral, so any charge on the defect comes from the electrodes, whose Fermi level sets it. Every value is for this cell's 9.9 × 10¹³ defects per cm², with no correction to a lone defect. Inside the oxide that density favours smaller charges, lowers a positive defect's levels and raises a negative one's. No value has vibrations or temperature.", "known_errors": "Against 10 measured barriers for electrons, in stacks with stoichiometric interfaces, HSE06 was 1.34 eV off on average (42% of their size), mostly too low. That failed our check, as it did no better between like cases than predicting no change. Against 8 measured barriers for electrons, in stacks with oxidised interfaces, HSE06 was 0.80 eV off on average (25% of their size), mostly too low. That failed our check, as it did no better between like cases than predicting no change. A defect's shift of the barrier had the measured sign in 9 of 9 cases in HSE06, as a median over sites, though 7 of those medians were under 0.1 eV. No formation energy or size of a shift was checked. Where this model's barriers differ from a real gate's, a defect inside the oxide can take another charge there, and its energy differs by about its charge times that. In r²SCAN, doubling the cell's area (at one k-point) lowered the formation energies of charged defects inside the oxide by 0.07 to 0.21 eV in HfO₂ (four cases, averaging 3.5% of their mean size) and by 0.4 to 0.5 eV in SiO₂ (three, 23%). It moved two in amorphous Al₂O₃ by −0.1 and +0.7 eV, the second of which had rebuilt the small cell's glass, and two at an interface by up to 0.06 eV. A harder search, from other random starts, agreed within 0.02 eV in 22 of 23 sampled cases, and lowered one O vacancy in a glass by 1.4 eV (23%). Both used only PET-MAD. Further starts from another learned potential lowered 5 of 50 cases by over 0.1 eV, by a median of 0.4 eV (19%) and up to 4.8, and the method says whether this case had those. No search annealed, so a lower form can still be missed, above all in a glass.", "notes": ["It's only metastable here: a relaxation in which the vacancy hopped or its surroundings rebonded gave a lower formation energy, of about 3.51 eV in r²SCAN.", "With a free spin HSE06 makes a false magnet of this electrode (0.50 μB on its average atom), so its values here have no spin.", "With a free spin LAK makes a false magnet of this electrode (0.47 μB on its average atom), so its values here have no spin."], "conventions": "A formation energy exchanges atoms with O₂ molecules. Edges and peaks count from the Fermi level, and the near atoms' places from the defect, with z rising through the oxide from interface 1 to 2. The barrier runs from the Fermi level to the oxide's conduction edge. The bands' shift fades towards a far electrode because the two are shorted. The barrier's shift follows that of the bands back to the nearer interface, and a positive one raises the electrode's effective work function. A peak is one in the density of Kohn–Sham states on the oxide's atoms near the defect, between −5 and +2.8 eV, and isn't a charge transition level. An orbital of both spins that lay wholly on those atoms would count as two states. The energy of moving this site's O atom elsewhere is the vacancy's formation energy plus that of the O in its new place, in a separate cell with r²SCAN's structure, so the two don't interact. A negative scavenging energy means that the electrode's interior would take it. An O that is added at the interface often takes another's site and pushes that one along it or into the oxide, so its energy depends on this model's structure.", "the_site_in_the_clean_stack_in_r²SCAN": [{"atom": "O151", "bonds_angstrom": ["Al 1.86", "Al 1.86", "Pt 2.13"], "bader_charge": -1.46}], "formation_energy_eV": {"HSE06": 3.29, "LAK": 3.44, "r²SCAN": 3.67, "PBEsol": 3.68}, "scavenging_energies_eV": {"between the electrode's inner atoms": {"HSE06": 4.14, "LAK": 4.32, "r²SCAN": 4.55, "PBEsol": 4.75}}, "moving_its_O_to_the_nearer_interface_eV": {"HSE06": 2.48, "LAK": 2.52, "r²SCAN": 2.68, "PBEsol": 2.71}, "electron_barrier_of_the_clean_interface_eV": {"HSE06": 3.08, "LAK": 2.68, "r²SCAN": 2.67, "PBEsol": 2.15}, "shift_of_that_barrier_eV": {"HSE06": -0.25, "LAK": -0.24, "r²SCAN": -0.24, "PBEsol": -0.21}, "agreement_of_the_functionals": {"formation_energy": "the same sign in all, with a spread of 0.39 eV, or 11% of its mean size", "shift_of_the_barrier": "the same sign in all, with a spread of 0.04 eV, or 17% of its mean size"}, "relaxed_structure": {"r²SCAN": {"bonds_angstrom": {"Al217": {"O183": 1.85, "O112": 1.89, "O158": 1.96, "O180": 1.98, "O213": 2.0}, "Al149": {"O118": 1.8, "O153": 1.81, "O189": 1.87, "O175": 2.28, "Pt73": 2.72, "Pt62": 2.8}, "Pt73": {"Pt62": 2.68, "Al149": 2.72, "Pt61": 2.73, "Pt69": 2.74, "Pt74": 2.78, "Pt72": 2.89}}, "distances_across_the_vacancy_angstrom": {"Al217–Al149": {"now": 3.68, "clean": 3.35}, "Al149–Pt73": {"now": 2.72, "clean": 3.37}, "Al217–Pt73": {"now": 3.0, "clean": 3.38}}, "new_bonds_between_host_atoms_angstrom": {"Pt73–Al149": 2.72}, "broken_bonds_angstrom": {"Pt52–Pt69": 3.22, "Pt56–Pt73": 3.43, "Pt59–Pt73": 3.49, "Pt60–Pt73": 3.37, "Pt65–Pt69": 3.17, "Pt70–Pt73": 3.15}, "largest_move_of_a_host_atom_angstrom": {"within 5 Å": 0.68, "beyond": 0.13}, "near_atoms_angstrom": {"Pt73": [-0.05, -0.08, -1.48], "Al149": [1.6, 1.09, 0.35], "Al217": [-1.12, -1.28, 1.05], "O189": [0.81, 1.12, 2.04], "O180": [0.48, -1.35, 2.22], "Al96": [-0.7, 1.93, 1.67], "O158": [-1.57, 0.15, 2.32], "O175": [0.2, 2.88, 0.37], "O213": [-2.84, -0.7, 0.2], "O153": [2.83, -0.15, 0.86], "O183": [-0.56, -2.91, 0.4], "O114": [-2.17, 2.06, 0.67], "Al152": [2.19, -1.47, 1.84], "Pt69": [-2.71, -0.52, -1.92], "Pt62": [2.43, 0.57, -2.28], "Al173": [0.11, -0.02, 3.42], "Al76": [1.09, -3.24, -0.19], "Pt61": [1.66, -2.07, -2.24], "Pt74": [0.47, 2.47, -2.45], "Pt72": [-1.01, -2.67, -2.3], "O118": [2.7, 2.52, 0.36], "O112": [-2.35, -2.36, 1.99]}}}, "electrons": {"HSE06": {"oxide_edges_nearest_the_defect_in_the_clean_stack_eV": {"valence": -2.37, "conduction": 3.07}, "those_edges_as_the_layer_of_defects_shifts_them_eV": {"valence": -2.53, "conduction": 2.9}, "peaks_that_it_adds_in_that_gap": "none found", "bader_electrons_gained_by_the_electrode": 1.12, "bader_charges": {"Al217": 2.53, "Al149": 2.48, "Pt73": -0.6}, "their_changes_from_the_clean_stack": {"Al217": -0.05, "Al149": -0.09, "Pt73": -0.85}, "shift_of_the_oxide's_bands_eV_by_distance_from_that_interface": {"4 Å": -0.16, "7 Å": -0.19, "9 Å": -0.15, "12 Å": -0.1, "15 Å": -0.05}}, "LAK": {"oxide_edges_nearest_the_defect_in_the_clean_stack_eV": {"valence": -1.81, "conduction": 2.67}, "those_edges_as_the_layer_of_defects_shifts_them_eV": {"valence": -1.96, "conduction": 2.52}, "peaks_that_it_adds_in_that_gap": "none found", "bader_electrons_gained_by_the_electrode": 1.18, "bader_charges": {"Al217": 2.54, "Al149": 2.5, "Pt73": -0.63}, "their_changes_from_the_clean_stack": {"Al217": -0.06, "Al149": -0.08, "Pt73": -0.89}, "shift_of_the_oxide's_bands_eV_by_distance_from_that_interface": {"4 Å": -0.15, "7 Å": -0.18, "9 Å": -0.14, "12 Å": -0.1, "15 Å": -0.05}}, "r²SCAN": {"oxide_edges_nearest_the_defect_in_the_clean_stack_eV": {"valence": -1.72, "conduction": 2.65}, "those_edges_as_the_layer_of_defects_shifts_them_eV": {"valence": -1.87, "conduction": 2.5}, "peaks_that_it_adds_in_that_gap": "none found", "bader_electrons_gained_by_the_electrode": 1.14, "bader_charges": {"Al217": 2.54, "Al149": 2.49, "Pt73": -0.63}, "their_changes_from_the_clean_stack": {"Al217": -0.05, "Al149": -0.08, "Pt73": -0.86}, "spin_on_the_near_atoms_muB": 0.0, "shift_of_the_oxide's_bands_eV_by_distance_from_that_interface": {"4 Å": -0.15, "7 Å": -0.17, "9 Å": -0.14, "12 Å": -0.1, "15 Å": -0.05}}, "PBEsol": {"oxide_edges_nearest_the_defect_in_the_clean_stack_eV": {"valence": -1.47, "conduction": 2.14}, "those_edges_as_the_layer_of_defects_shifts_them_eV": {"valence": -1.61, "conduction": 2.0}, "peaks_that_it_adds_in_that_gap": "none found", "bader_electrons_gained_by_the_electrode": 1.05, "bader_charges": {"Al217": 2.47, "Al149": 2.41, "Pt73": -0.59}, "their_changes_from_the_clean_stack": {"Al217": -0.07, "Al149": -0.11, "Pt73": -0.79}, "spin_on_the_near_atoms_muB": 0.0, "shift_of_the_oxide's_bands_eV_by_distance_from_that_interface": {"4 Å": -0.14, "7 Å": -0.15, "9 Å": -0.12, "12 Å": -0.09, "15 Å": -0.05}}}, "run_times": ["search of the defect's forms with the learned potential PET-MAD, 3 runs (219 to 221 atoms): 162 to 412 s each on 16 vCPUs (AMD EPYC).", "relaxation with r²SCAN, 19 runs (219 to 221 atoms): 62 to 435 s each on 16 vCPUs (AMD EPYC, AMD EPYC 9R45, Intel Xeon, Intel Xeon 6975P-C).", "single point with r²SCAN, 4 runs (219 to 221 atoms): 890 to 1,507 s each on 16 vCPUs (AMD EPYC, AMD EPYC 9755, Intel Xeon).", "relaxations with a learned potential, and not DFT, 3 runs (219 to 221 atoms): 7 to 13 s each on one shared H100.", "relaxation with r²SCAN, 4 runs (219 to 221 atoms): 12 to 14 s each on one H100.", "single point with r²SCAN, 4 runs (219 to 221 atoms): 96 to 277 s each on 32 vCPUs (AMD EPYC, AMD EPYC 9755).", "single point with HSE06, 2 runs (220 atoms): 48 to 254 s each on one H200.", "single point with HSE06, with no result as it stopped with an error: 2 s on one H100.", "single point with HSE06, 2 runs (219 to 221 atoms): 2,597 to 2,795 s each on 32 vCPUs (AMD EPYC 9755).", "single point with LAK, 5 runs (219 to 221 atoms): 263 to 2,318 s each on 16 vCPUs (AMD EPYC, Intel Xeon 6975P-C).", "single point with PBEsol, 4 runs (219 to 221 atoms): 313 to 1,290 s each on 16 vCPUs (AMD EPYC, AMD EPYC 9755, Intel Xeon).", "survey of an interstitial's places with the learned potential PET-MAD, 2 runs (221 atoms): 98 to 102 s each on 16 vCPUs (AMD EPYC).", "single point with HSE06 (221 atoms): 46 s on one H100."]}